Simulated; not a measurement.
{"formula": "CaAu2Ge2", "space_group": "I4/mmm", "property": "orbital make-up of the electronic states", "method": {"name": "r²SCAN, with Löwdin's projections of the states", "program": "our DFT code", "known_error": "In our tests on 61 crystals, our DFT code and VASP agreed within 0.05 eV on a centre and 1 point on a share nine times in ten, but another choice of orbitals often changes a share by 10 to 60% of itself, and typically moves a centre by 0.1 eV, or by 0.3 for an early metal's d and 0.7 for a metal's p."}, "notes": ["Our DFT code projects the states on free atoms' orbitals, made orthogonal by Löwdin's method, and our own script averages over energy, so counts and shares are approximate.", "A shell's centre is the mean energy of the middle 80% of its filled states, over all its element's atoms, and its marks are the means around their 10% and 90% points. Its count includes its share of the bonds, so a formally empty shell has one too.", "Energies are from the Fermi level, and states are counted down to −12 eV, or −17 for Ge 4s and Ge 4p. A shell may have gaps between its marks, so its centre is a mean and needn't be a level. Weight in a distant band can pull a mark far out, and the centre too.", "Densities of states are of both spins, and are converged to about 5%, except beside narrow peaks and in dips. Those at the Fermi level are averaged over about 0.1 eV, so beside a steep edge they take in its tail.", "The rest of the states lies in shells that aren't named, such as most elements' outer s, or in no orbital, as between the atoms. Most metals' empty p shells aren't projected on, so their neighbours' counts and shares take in part of that weight.", "The empty d shell of Ca is projected on for the shares, and not for the counts.", "The d shell of Ca is wide enough to take in part of the neighbours' states, so its weight at the Fermi level can be too high.", "These states are calculated without spin–orbit coupling, which would split Au 5d.", "The remaining notes are on the crystal's structure and ground state.", "A crystal with this formula and space group has been made, but this one began from another, predicted structure, and needn't have the same arrangement of atoms."], "values": {"filled_shells": {"Au 5d": {"electrons_per_atom": 9.7, "centre_eV": -4.9, "lower_mark_eV": -6.1, "upper_mark_eV": -3.2}, "Ge 4s": {"electrons_per_atom": 1.7, "centre_eV": -8.14, "lower_mark_eV": -11.5, "upper_mark_eV": -2.0}, "Ge 4p": {"electrons_per_atom": 2.9, "centre_eV": -3.58, "lower_mark_eV": -8.2, "upper_mark_eV": -0.5}}, "states_at_the_fermi_level_per_eV_per_atom": 0.47, "mean_states_per_eV_per_atom_in_ranges_from_the_fermi_level": {"−1.5 to 0 eV": 0.47, "−0.3 to 0 eV": 0.47, "0 to 0.3 eV": 0.41, "0 to 1.5 eV": 0.25}, "shares_at_the_fermi_level_percent": {"Ge 4p": 50, "Ca 3d": 13, "Au 5d": 11, "Ge 4s": 7, "the rest": 19}, "states_at_the_fermi_level_per_eV_per_atom_of_its_element": {"Ca 3d": 0.3, "Au 5d": 0.13, "Ge 4s": 0.083, "Ge 4p": 0.59}}, "structure": {"cell": {"a": 4.117, "c": 12.282}, "sites": [["Ca", "2a", 0, 0, 0], ["Au", "4e", 0, 0, 0.3904], ["Ge", "4d", 0, 0.5, 0.25]], "relaxed_in": "r²SCAN", "starting_structure": "a calculated one from the Alexandria database"}, "ground_state": {"method": "r²SCAN", "program": "our DFT code", "energy_above_hull_meV_per_atom": 132, "magnetic_order": "none"}, "notes_on_the_results": {"notes": ["Within 1.5 eV of the Fermi level the density of states, per eV and atom and averaged over about 0.1 eV, is highest (0.59) at −0.95 eV. It stays above half of that from −1.38 to +0.33 eV. Within 1.5 eV of the Fermi level it is lowest (0.084) at +1.25 eV.", "The remaining notes are on the crystal's structure and ground state.", "Another structure of this formula, a measured one (COD 7209401) in space group I4/mmm too but with its atoms arranged differently, lies 92 meV per atom below the crystal."]}, "run_times": {"this_property": ["Our DFT code, r²SCAN single point with density of states, 2 runs (5 atoms, 9×9×9 k-mesh, 17×17×17 k-mesh for the density of states): 16 to 19 s each on 16 vCPUs (Intel Xeon).", "Of these, the runs added for the analysis of the shells (methods run: r²SCAN) used 4.3 vCPU-minutes.", "Of these, the runs added for the analysis of the Fermi level (methods run: r²SCAN) used 5.1 vCPU-minutes.", "A calculation may also rest on runs that weren't added for it."]}}